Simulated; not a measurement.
{"formula": "Bi2WO6", "space_group": "P4_2/mnm", "property": "spin–orbit splittings at the band edges", "method": {"name": "r²SCAN with spin–orbit coupling", "program": "dft", "known_error": "In our tests on 11 semiconductors with no atom heavier than tellurium, r²SCAN's split-off energies were typically 5% under the measured ones (in Carrier and Wei, arXiv:cond-mat/0403409), while its gaps are usually too narrow, and its spin splittings have had only one test against measurement (Sakano et al., arXiv:1205.3005)."}, "notes": ["The bands, and so the gap, were made self-consistent with spin–orbit coupling, with no atom moved.", "The crystal has an inversion, which with time reversal keeps every level twofold, so no band's spins are split.", "The remaining notes are on the crystal's structure and ground state.", "The gap in r²SCAN is typically 20 to 30% too narrow, by our tests.", "With spin–orbit coupling a gap in r²SCAN is usually too narrow, so it needn't be nearer the real one than the gap without."], "caution": "The crystal's structure or ground state is in some doubt; see the notes after the results.", "structure": {"cell": {"a": 5.035, "c": 10.352}, "sites": [["Bi", "4e", 0, 0, 0.3363], ["W", "2a", 0, 0, 0], ["O", "4f", 0.2751, 0.2751, 0], ["O", "8j", 0.3189, 0.3189, 0.363]], "relaxed_in": "r²SCAN", "starting_structure": "a calculated one from the Alexandria database"}, "values": {"r²SCAN_gap_without_the_coupling_eV": 1.77, "r²SCAN_gap_with_the_coupling_eV": 1.45, "valence_top_at": "Γ", "conduction_bottom_at": "M", "valence_spin_splitting_meV": 0, "valence_spin_splitting_coefficient_α_eV_Å": 0, "conduction_spin_splitting_meV": 0, "conduction_spin_splitting_coefficient_α_eV_Å": 0}, "ground_state": {"method": "r²SCAN", "program": "dft", "energy_above_hull_meV_per_atom": 128, "magnetic_order": "none"}, "notes_on_the_results": {"notes": ["Without the coupling, neither edge is a threefold level that lies clear of the other bands, so no split-off energy is given.", "The remaining notes are on the crystal's structure and ground state.", "The crystal lies 128 meV per atom above another structure of this formula, a measured one (COD 2108252) in space group Pca2_1."]}, "run_times": {"this_property": ["r²SCAN+SOC single point with band energies (18 atoms, 75 k-points, with a search for the band edges over many further k-points): 14 s on 16 vCPUs (AMD EPYC)."]}}